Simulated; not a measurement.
{"material": "amorphous In₃₄Sn₂₉Zn₂₉Zr₈ oxide", "nominal_atomic_percent": {"In": 13.39, "O": 60.63, "Sn": 11.42, "Zn": 11.42, "Zr": 3.15}, "how_its_cells_were_made": "The learned potential PET-MAD-S 1.6 cooled 6 melts of about 104 atoms (starting temperature 3100 to 3900 K) at 69 to 86 K/ps, with its pressure corrected to DFT's, to 45% of their starting temperature, and then to 300 K in a few ps. VASP, in r²SCAN+rVV10 without spin, then relaxed each glass's atoms and volume at 0 K. Springs kept the hot anions from pairing. So fast a quench leaves more disorder than a real glass has, and the composition may really crystallise or unmix.", "cell": "Number 1 of 6. One cell's values scatter about the glass's.", "atoms_in_the_cell": {"In": 14, "O": 63, "Sn": 12, "Zn": 12, "Zr": 3}, "structure": {"method": "A learned potential's quench, last relaxed in r²SCAN+rVV10 by our DFT code.", "cubic_cell_side_angstrom": 10.907, "positions_angstrom": {"In": [[0.54, 8.55, 7.35], [6.06, 5.63, 9.11], [0.74, 5.74, 8.74], [5.45, 8.17, 0.33], [10.59, 10.66, 10.48], [3.44, 7.7, 8.19], [1.54, 2.68, 5.25], [7.07, 2.86, 2.57], [0.92, 3.22, 10.68], [5.21, 2.71, 10.73], [5.19, 0.08, 2.21], [4.99, 0.06, 8.27], [3.16, 10.18, 5.48], [5.17, 5.45, 2.73]], "O": [[6.87, 7.58, 9.68], [8.92, 1.72, 3.74], [2.55, 7.5, 0.7], [9.83, 9.87, 3.44], [6.36, 1.46, 1.11], [8.79, 4.71, 4.82], [0.91, 3.42, 2.06], [8.18, 0.14, 6.02], [8.84, 10.07, 9.39], [3.16, 1.04, 1.61], [2.89, 5.79, 9.14], [9.86, 3.54, 9.93], [4.99, 7.54, 2.58], [6.49, 2.35, 4.51], [0.51, 7.83, 9.4], [9.05, 0.4, 1.13], [9.42, 7.78, 7.55], [3.2, 7.37, 4.63], [4.09, 0.95, 9.91], [2.12, 9.52, 3.73], [0.98, 5.43, 0.03], [9.9, 7.06, 4.73], [1.66, 6.68, 6.98], [9.62, 8.69, 0.53], [5.01, 6.1, 0.13], [1.22, 9.7, 0.93], [0.5, 1.39, 0.6], [1.24, 4.74, 4.64], [3.22, 2.62, 4.05], [8.89, 3.18, 1.57], [4.83, 6.43, 7.49], [3.05, 3.9, 6.44], [3.07, 3.52, 0.09], [4.22, 9.12, 9.6], [6.88, 10.18, 3.53], [9.88, 5.8, 1.86], [1.27, 3.45, 8.6], [5.26, 9.9, 6.5], [1.49, 10.58, 9.37], [5.05, 3.66, 8.87], [7.04, 4.24, 10.43], [0.59, 1.15, 3.66], [2.35, 1.03, 6.33], [0.14, 9.87, 5.83], [7.32, 5.46, 7.38], [6.74, 9.74, 0.84], [5.02, 3.46, 1.91], [5.37, 1.68, 6.71], [9.5, 6.32, 10.24], [7.21, 6.95, 4.94], [8.27, 2.69, 7.27], [7.19, 5.02, 2.46], [4.56, 0.18, 4.19], [10.54, 2.2, 6.0], [2.52, 9.27, 7.23], [4.76, 5.02, 4.78], [7.79, 7.75, 2.43], [4.0, 9.5, 1.38], [0.95, 7.31, 2.67], [3.03, 5.23, 2.26], [10.37, 1.09, 8.49], [6.8, 0.96, 9.0], [10.23, 4.97, 7.42]], "Sn": [[10.25, 1.89, 2.18], [2.77, 5.67, 5.51], [2.99, 3.04, 2.17], [6.26, 0.39, 5.29], [9.94, 0.38, 4.95], [3.06, 5.62, 0.23], [8.42, 9.6, 2.06], [8.57, 6.18, 3.41], [10.14, 3.01, 7.94], [2.91, 10.39, 10.76], [2.94, 7.97, 2.7], [8.8, 4.72, 0.3]], "Zn": [[0.7, 5.27, 2.89], [3.21, 3.91, 8.32], [1.67, 0.01, 2.48], [1.28, 0.65, 7.78], [8.35, 2.93, 5.32], [4.66, 3.02, 5.33], [7.47, 0.37, 10.7], [6.51, 2.74, 7.94], [6.39, 8.27, 3.81], [0.17, 8.51, 4.14], [8.48, 0.49, 7.93], [5.92, 6.01, 6.01]], "Zr": [[8.76, 8.05, 9.47], [8.92, 6.13, 6.36], [0.31, 7.4, 0.64]]}}, "density": {"method": "The volume that VASP's r²SCAN+rVV10 gave after the learned potential's quench.", "known_error": "It was 4% from the measured density (root mean square) in 45 oxide glasses and dense films.", "g_per_cm3": 6.53}, "thermal_conductivity": {"method": "Calculated by the harmonic theory of Allen and Feldman, in r²SCAN+rVV10 without spin, by our plane-wave PAW DFT code. That relaxed the cell's atoms again at its volume, to 0.003 eV/Å, and found its force constants by perturbation theory, at 500 eV and Γ. They were interpolated to 4×4×4 wavevectors, with the long-ranged forces of the Born charges. A mode's diffusivity sums its couplings to the others by the heat flux, and we gave that sum's delta function a Gaussian's standard deviation of 0.98 meV, which is four spacings of the lower half of the modes. The modes have Bose–Einstein statistics, and the structure is frozen at every temperature. Anharmonicity, the long free paths of sound waves, any electrons' heat and a film's interfaces are left out.", "known_error": "It usually reads low, and it failed its check on films. For about 55 bulk oxide glasses at room temperature, it gave a median 0.8 of the measured value, and 0.65 to 1.1 for eight in ten. About a quarter of those were measured as diffusivities, which we multiplied by our own heat capacities. For 19 oxide and nitride films the median was 0.8 too, but that range was 0.5 to 1.6, and it predicted the changes between one laboratory's films no better than assuming none. In–Zn and In–Ga–Zn oxides read 0.45 to 0.75, and no oxide of Hf or Zr could be checked. Other temperatures are nearly unchecked, and the cold values can be much lower still, as Si₃N₄'s was at 100 K.", "cautions": ["Some of these results are doubtful; see the notes after them."], "at_300_k_w_per_m_k": 0.841, "along_x_y_and_z_at_300_k_w_per_m_k": [0.835, 0.825, 0.864], "by_temperature_w_per_m_k": {"100 K": 0.462, "150 K": 0.616, "200 K": 0.721, "250 K": 0.792, "300 K": 0.841, "400 K": 0.899, "500 K": 0.931, "600 K": 0.949}, "notes_on_the_results": {"cautions": ["In this cell, the Bragg reflections are near or over our limit for a glass, so there may be some crystalline order."]}}, "dielectric_response": {"method": "Perturbation theory in r²SCAN+rVV10 by our DFT code, on a shifted 2×2×2 mesh, with the ions' part from the harmonic modes at Γ. One soft mode can dominate that part in a cell.", "known_error": "These weren't themselves checked against measurements. In 356 oxide cells both constants were a median 2% above those of a method in VASP, whose static constant erred by about 25% against measured oxides. That one was 1.6 to 1.8 times too high for five of nine films with much La or Zr, and only 0.4 to 0.6 of the four highest measured constants, those of Nb₂O₅, SrTa₂O₆, LaLuO₃ and a bismuth borate.", "electronic_dielectric_constant": 4.43, "static_dielectric_constant": 17.2, "mean_born_charges_e": {"In": 3.35, "O": -2.17, "Sn": 4.07, "Zn": 2.2, "Zr": 4.97}}, "run_times": ["r²SCAN+rVV10 relaxation, perturbation theory with a field and Allen–Feldman sums in our DFT code (104 atoms): 810 s on 16 vCPUs (AMD EPYC)."]}